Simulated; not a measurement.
{"formula": "Sc2MgAl", "space_group": "P4/mmm", "property": "relaxed structure and formation energy", "method": {"name": "r²SCAN", "program": "dft", "known_error": "On alloys and other crystals with few anions or none in our tests, it missed measured formation enthalpies by 0.05 eV per atom and volumes by 1.5% on average. Its competing phases and elements may have used any of our builds. Put on one zero, their energies agreed within 0.13 meV per atom in nine of ten, but about one magnetic run in fifty ended in another state."}, "notes": ["A learned potential took the relaxation's first steps, and DFT finished it. No distortion of lower symmetry was looked for, except any that an order of spins or orbitals brings, so the crystal may be unstable against one.", "The hull is built from a list of measured and predicted phases of these elements, in the same method. Most of those were relaxed by a learned potential and then loosely by DFT, which in a few left the potential's cell as it was.", "In our tests the cohesive energies of 22 transition metals missed by 0.4 eV per atom on average, and a compound carries its elements' errors in proportion.", "The states at the Fermi level are averaged over about 0.1 eV.", "The formation energy is relative to hcp Sc (ferromagnetic in r²SCAN, unlike the real metal; the moments lower that metal by about 40 meV per Sc atom), hcp Mg and fcc Al."], "structure": {"cell": {"a": 3.463, "c": 7.031}, "sites": [["Sc", "2g", 0, 0, 0.2636], ["Mg", "1c", 0.5, 0.5, 0], ["Al", "1d", 0.5, 0.5, 0.5]], "relaxed_in": "r²SCAN", "before_relaxation": {"source": "a calculated one from the Alexandria database", "space_group": "P4/mmm", "cell": {"a": 3.455, "c": 7.072}, "sites": [["Sc", "2g", 0, 0, 0.2645], ["Mg", "1c", 0.5, 0.5, 0], ["Al", "1d", 0.5, 0.5, 0.5]]}}, "values": {"formation_energy_eV_per_atom": -0.273, "energy_above_hull_meV_per_atom": 27, "cohesive_energy_eV_per_atom": 3.61, "band_gap_eV": 0.0, "states_at_fermi_level_per_eV_per_atom": 0.58, "unenhanced_sommerfeld_coefficient_mJ_per_K2_per_mol_of_atoms": 1.36, "density_g_per_cm3": 2.78, "volume_Å3_per_atom": 21.08, "magnetic_order": "none", "dimensions_of_bonding": 3, "is_polar": false, "nearest_neighbours_Å": {"Sc–Al": 2.96, "Sc–Mg": 3.07}, "neighbours": {"Sc": "4 Al at 2.96 Å, 4 Mg at 3.07 Å and 5 Sc (1 at 3.32 and 4 at 3.46 Å)", "Mg": "8 Sc at 3.07 Å, 4 Mg at 3.46 Å and 2 Al at 3.52 Å", "Al": "8 Sc at 2.96 Å, 4 Al at 3.46 Å and 2 Mg at 3.52 Å"}, "lowest_mixture_of_other_formulas": [{"formula": "Sc3MgAl2", "space_group": "P-3m1", "share_of_atoms": 0.6, "formation_energy_eV_per_atom": -0.37, "structure_is_from": "our own calculations"}, {"formula": "Sc4Mg3Al", "space_group": "P4/mmm", "share_of_atoms": 0.4, "formation_energy_eV_per_atom": -0.163, "structure_is_by_analogy": true}], "energy_above_that_mixture_meV_per_atom": 14}, "notes_on_the_results": {"notes": ["The crystal lies 27 meV per atom above another structure of this formula, one from the Materials Project in space group Fm-3m. That structure has a formation energy of −0.300 eV per atom and 20.8 Å³ per atom, and is listed with 4 atoms in its primitive cell. On its own mesh of k-points, that structure's gap is zero in r²SCAN.", "No lower state came from starting with parallel or opposed spins. The first, coarse run had moments, which died in the relaxation."]}, "run_times": {"relaxation_and_ground_state": ["The learned potential PET-MAD, first guess at the structure, which DFT may not use (4 atoms): 11 s on 4 vCPUs (Intel Xeon).", "r²SCAN single point, 12 runs: from 5 s (4 atoms, 392 k-points, light settings) to 12 s (4 atoms, 384 k-points, spin-polarised, light settings) on 4 vCPUs (Intel Xeon), summing to 1.8 min.", "r²SCAN relaxation, 2 runs (4 atoms, 432 k-points, spin-polarised, 4 steps): 16 to 18 s each on 4 vCPUs (Intel Xeon).", "r²SCAN relaxation (4 atoms, 2,560 k-points, 4 steps): 10 s on 16 vCPUs (Intel Xeon).", "r²SCAN single point with band energies (4 atoms, 512 k-points, bands at 228 k-points): 13 s on 4 vCPUs (Intel Xeon).", "Together these used 14 vCPU-minutes."]}}